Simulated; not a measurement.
{"formula": "La2ThPuSe4", "space_group": "P2/m", "property": "magnetic ground state among collinear orders", "method": {"name": "r²SCAN+rVV10", "program": "dft", "known_error": "On compounds of Ce, Yb and the actinides in our tests, it told rightly whether a magnet has a net moment or is an antiferromagnet in 29 of 41, and gave moments to 30 of 43 that have no magnetic order."}, "notes": ["The moments are spins alone, and a site's is that within a sphere whose radius is about 0.4 of its atom's shortest bond.", "The values with spin–orbit coupling rest on a further run, with no atom moved and the spins started along c. All the others leave it out. A small change in an actinide's spin doesn't show that the coupling matters little.", "A partly filled 5f shell has several states in r²SCAN, and a calculation can end in one that is up to 0.1 eV per atom above the lowest, with another gap and another ranking of the magnetic orders. In our tests, r²SCAN's volumes for metals with moments on plutonium ran from 6% too small to 10% too large.", "The moments on plutonium are the spins alone, without the orbital moment, which opposes the spin and is usually as large or larger. The real moments on plutonium, and their order, may be quite different, and in many such metals they vanish. With five 5f electrons plutonium's real moment is about 1 μB at most, and with six it is zero, so a larger spin here doesn't mean a larger real moment.", "DFT can miss strong correlation in the 5f bands of plutonium, so the real states at the Fermi level may be quite different.", "r²SCAN+rVV10 can give a metal moments that are too large, or that the real one lacks, and can choose the wrong order."], "caution": "Some of these results are doubtful; see the notes after them.", "structure": {"cell": {"a": 7.31, "b": 4.231, "c": 7.365, "beta": 109.42}, "sites": [["La", "1a", 0, 0, 0], ["La", "1e", 0.5, 0.5, 0], ["Th", "1f", 0, 0.5, 0.5], ["Pu", "1g", 0.5, 0, 0.5], ["Se", "2m", 0.2498, 0, 0.7425], ["Se", "2n", 0.2549, 0.5, 0.2595]], "relaxed_in": "r²SCAN+rVV10", "starting_structure": "a calculated one from the Alexandria database"}, "values": {"magnetic_order": "antiferromagnetic", "kind_of_order_is_decided_in_this_method": false, "net_moment_μB_per_formula_unit": 0.0, "site_moments_μB": {"Pu": [5.16, -5.16]}, "with_spin_orbit": {"sizes_of_spin_moments_μB": {"Pu": 4.94}}, "without_it_on_the_same_k_points": {"sizes_of_spin_moments_μB": {"Pu": 5.16}}, "list_of_orders": [{"order": "the ground state's order (spins opposed in none of the Pu–Pu pairs at 4.22 Å, all at 7.34 Å and none at 7.36 Å)", "energy_meV_per_magnetic_atom": -2.7}, {"order": "parallel spins", "energy_meV_per_magnetic_atom": 0}, {"order": "spins opposed in none of the Pu–Pu pairs at 4.22 Å, none at 7.34 Å and all at 7.36 Å", "energy_meV_per_magnetic_atom": 3.4}, {"order": "spins opposed in none of the Pu–Pu pairs at 4.22 Å, all at 7.34 Å and all at 7.36 Å", "energy_meV_per_magnetic_atom": 5.0}, {"order": "spins opposed in all of the Pu–Pu pairs at 4.22 Å, none at 7.34 Å and none at 7.36 Å", "energy_meV_per_magnetic_atom": 12.7}]}, "ground_state": {"method": "r²SCAN+rVV10", "program": "dft", "energy_above_hull_meV_per_atom": 7}, "notes_on_the_results": {"notes": ["By their coarse meshes of k-points, the list's energies can be several meV off.", "The magnetic order is undecided, since the lowest states are too close to rank with confidence. One of them has a net moment of 5.7 μB per formula unit, and the values are for another. Spins are parallel out to 4.23 Å, and opposed in all of the Pu–Pu pairs at 7.31 Å and in none at 7.36 Å. The spins form alternating (100) layers, 6.9 Å apart.", "This is the lowest state found from nine collinear starts. The list's distances and energies, per Pu, are from rougher runs with fewer k-points, on the structure relaxed from parallel spins. With the two compared states relaxed and with the full k-points, this state lies 2.5 meV per Pu below parallel spins. The list leaves out further states, from +14.9 up."]}}